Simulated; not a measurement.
{"formula": "La3Zn2Ge4", "space_group": "C2/m", "property": "relaxed structure and formation energy", "method": {"name": "r²SCAN", "program": "dft", "known_error": "On alloys and other crystals with few anions or none in our tests, it missed measured formation enthalpies by 0.05 eV per atom and volumes by 1.5% on average. Its competing phases and elements may have used any of our builds. Put on one zero, their energies agreed within 0.13 meV per atom in nine of ten, but about one magnetic run in fifty ended in another state."}, "notes": ["A learned potential took the relaxation's first steps, and DFT finished it. No distortion of lower symmetry was looked for, except any that an order of spins or orbitals brings, so the crystal may be unstable against one.", "The hull is built from a list of measured and predicted phases of these elements, in the same method. Most of those were relaxed by a learned potential and then loosely by DFT, which in a few left the potential's cell as it was.", "The states at the Fermi level are averaged over about 0.1 eV.", "A label such as La1 counts that element's sites, in the structure's order.", "The formation energy is relative to double hcp La, hcp Zn and diamond Ge."], "structure": {"cell": {"a": 11.702, "b": 4.282, "c": 8.802, "beta": 111.03}, "sites": [["La", "2a", 0, 0, 0], ["La", "4i", 0.3825, 0, 0.3166], ["Zn", "4i", 0.3129, 0, 0.6655], ["Ge", "4i", 0.1027, 0, 0.3927], ["Ge", "4i", 0.2828, 0, 0.9439]], "relaxed_in": "r²SCAN", "before_relaxation": {"source": "a calculated one from the Alexandria database", "space_group": "C2/m", "cell": {"a": 11.638, "b": 4.333, "c": 8.821, "beta": 110.98}, "sites": [["La", "2a", 0, 0, 0], ["La", "4i", 0.3798, 0, 0.3159], ["Zn", "4i", 0.3145, 0, 0.6654], ["Ge", "4i", 0.0994, 0, 0.3949], ["Ge", "4i", 0.2835, 0, 0.9443]]}}, "values": {"formation_energy_eV_per_atom": -0.756, "energy_above_hull_meV_per_atom": 53, "cohesive_energy_eV_per_atom": 4.12, "band_gap_eV": 0.0, "states_at_fermi_level_per_eV_per_atom": 0.33, "unenhanced_sommerfeld_coefficient_mJ_per_K2_per_mol_of_atoms": 0.79, "density_g_per_cm3": 6.76, "volume_Å3_per_atom": 22.87, "magnetic_order": "none", "dimensions_of_bonding": 3, "is_polar": false, "nearest_neighbours_Å": {"Zn–Ge": 2.49, "Ge–Ge": 2.59, "La–Ge": 3.06}, "neighbours": {"La1": "8 Ge (4 at 3.22, 2 at 3.23 and 2 at 3.52 Å) and 4 Zn at 3.66 Å", "La2": "8 Ge at 3.06 to 3.57 Å, 4 Zn (2 at 3.18, 1 at 3.45 and 1 at 3.51 Å) and 1 La at 3.41 Å", "Zn": "4 Ge (2 at 2.49, 1 at 2.60 and 1 at 2.75 Å), 6 La at 3.18 to 3.66 Å and 2 Zn at 3.49 Å", "Ge1": "3 Zn (2 at 2.49 and 1 at 2.75 Å), 6 La (3 at 3.23, 2 at 3.29 and 1 at 3.57 Å) and 1 Ge at 3.55 Å", "Ge2": "2 Ge at 2.59 Å, 1 Zn at 2.60 Å and 6 La (1 at 3.06, 4 at 3.22 and 1 at 3.52 Å)"}, "lowest_mixture_of_other_formulas": [{"formula": "LaZnGe", "space_group": "P6_3/mmc", "share_of_atoms": 0.4, "formation_energy_eV_per_atom": -0.802, "structure_is_by_analogy": true}, {"formula": "La3Ge5", "space_group": "Fdd2", "share_of_atoms": 0.356, "formation_energy_eV_per_atom": -0.855, "structure_is_from": "the Materials Project"}, {"formula": "La3Zn4Ge4", "space_group": "Immm", "share_of_atoms": 0.244, "formation_energy_eV_per_atom": -0.694, "structure_is_from": "OQMD"}], "energy_above_that_mixture_meV_per_atom": 39}, "notes_on_the_results": {"notes": ["The crystal lies 53 meV per atom above another structure of this formula, one from Alexandria in space group C2/m too but with its atoms arranged differently. That structure has a formation energy of −0.809 eV per atom and 23.1 Å³ per atom, and is listed with 9 atoms in its primitive cell. On its own mesh of k-points, that structure's gap is zero in r²SCAN.", "No lower state came from starting with parallel spins."]}, "run_times": {"relaxation_and_ground_state": ["The learned potential PET-MAD, first guess at the structure, which DFT may not use (9 atoms): 10 s on 4 vCPUs (AMD EPYC).", "r²SCAN single point, 2 runs (9 atoms): 11 s (180 k-points, light settings) and 17 s (60 k-points, spin-polarised) on 4 vCPUs.", "r²SCAN single point, 3 runs (9 atoms): from 9 s (180 k-points, spin-polarised, light settings) to 12 s (480 k-points) on 16 vCPUs (AMD EPYC), summing to 31 s.", "r²SCAN relaxation (9 atoms, 240 k-points, 6 steps): 17 s on 16 vCPUs (AMD EPYC).", "r²SCAN single point with band energies (9 atoms, 240 k-points, bands at 314 k-points): 19 s on 16 vCPUs (AMD EPYC).", "Together these used 20 vCPU-minutes."]}}